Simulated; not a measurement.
{"formula": "Ga2O3", "space_group": "Pna2_1", "property": "Raman spectrum", "method": {"name": "harmonic modes at Γ, from force constants, Born charges and Raman tensors by perturbation theory in r²SCAN, with Placzek's formula for a powder's areas at 532 nm and 300 K, off resonance", "program": "The DFT code, with our own scripts for the modes, their symmetries and their areas", "known_error": "In our tests on 40 insulators, half of 110 measured Raman lines were met within 1.4%, and nine in ten within 7%; the line of largest area was the one that is measured strongest in 8 of 10 crystals (whose spectra we took from memory), and no efficiency was set against a measured one."}, "notes": ["Strongest means of largest area. Widths aren't calculated, and a narrow line may stand taller.", "Only a few kinds of bond are examined in naming a mode's motion, so it may also stretch others.", "Polar modes are given at their transverse frequencies, with only the Raman area that is scattered within about 15 cm⁻¹ of those. Their longitudinal and oblique waves scatter at other frequencies, and are left out of the lines, the total and the shares.", "Stability away from Γ wasn't calculated.", "The remaining notes are on the crystal's structure and ground state.", "The gap in r²SCAN is typically 20 to 30% too narrow, by our tests."], "caution": "Some of these results are doubtful; see the notes after them.", "structure": {"cell": {"a": 5.043, "b": 8.671, "c": 9.285}, "sites": [["Ga", "4a", 0.1788, 0.0319, 0], ["Ga", "4a", 0.1785, 0.3483, 0.2023], ["Ga", "4a", 0.1875, 0.6617, 0.013], ["Ga", "4a", 0.1922, 0.3493, 0.7907], ["O", "4a", 0.021, 0.1675, 0.1422], ["O", "4a", 0.0221, 0.4881, 0.637], ["O", "4a", 0.0272, 0.8247, 0.1306], ["O", "4a", 0.1509, 0.0019, 0.4075], ["O", "4a", 0.1508, 0.6708, 0.375], ["O", "4a", 0.1536, 0.3409, 0.4018]], "relaxed_in": "r²SCAN", "starting_structure": "a calculated one from the Materials Cloud three-dimensional crystals database, as copied in the data set Massive Atomic Diversity"}, "values": {"lines_allowed_by_symmetry": 117, "strongest_line_cm-1": 413, "strongest_line_percent_of_area": 8, "strongest_line_efficiency_1e-9_per_cm_per_sr": 7.0, "total_efficiency_1e-9_per_cm_per_sr": 93, "lines": [{"frequency_cm-1": 78, "symmetry": "A1", "area_percent_of_strongest": 39, "kinetic_energy_and_motion": "Ga 73%, O 27%"}, {"frequency_cm-1": 86, "symmetry": "A2", "area_percent_of_strongest": 4, "kinetic_energy_and_motion": "Ga 65%, O 35%"}, {"frequency_cm-1": 86, "symmetry": "B1", "area_percent_of_strongest": 24, "kinetic_energy_and_motion": "Ga 66%, O 34%"}, {"frequency_cm-1": 98, "symmetry": "B2", "area_percent_of_strongest": 9, "kinetic_energy_and_motion": "Ga 82%, O 18%"}, {"frequency_cm-1": 106, "symmetry": "A2", "area_percent_of_strongest": 32, "kinetic_energy_and_motion": "Ga 81%, O 19%"}, {"frequency_cm-1": 108, "symmetry": "A1", "area_percent_of_strongest": 43, "kinetic_energy_and_motion": "Ga 82%, O 18%"}, {"frequency_cm-1": 125, "symmetry": "B1", "area_percent_of_strongest": 4, "kinetic_energy_and_motion": "Ga 83%, O 17%"}, {"frequency_cm-1": 126, "symmetry": "A1", "area_percent_of_strongest": 29, "kinetic_energy_and_motion": "Ga 82%, O 18%"}, {"frequency_cm-1": 128, "symmetry": "A2", "area_percent_of_strongest": 22, "kinetic_energy_and_motion": "Ga 87%"}, {"frequency_cm-1": 142, "symmetry": "B2", "area_percent_of_strongest": 5, "kinetic_energy_and_motion": "Ga 82%, O 18%"}, {"frequency_cm-1": 147, "symmetry": "A1", "area_percent_of_strongest": 18, "kinetic_energy_and_motion": "Ga 90%"}, {"frequency_cm-1": 148, "symmetry": "B1", "area_percent_of_strongest": "<1", "kinetic_energy_and_motion": "Ga 90%"}, {"frequency_cm-1": 154, "symmetry": "A1", "area_percent_of_strongest": 13, "kinetic_energy_and_motion": "Ga 90%"}, {"frequency_cm-1": 154, "symmetry": "A2", "area_percent_of_strongest": 2, "kinetic_energy_and_motion": "Ga 80%, O 20%"}, {"frequency_cm-1": 157, "symmetry": "B2", "area_percent_of_strongest": 6, "kinetic_energy_and_motion": "Ga 89%"}, {"frequency_cm-1": 167, "symmetry": "B2", "area_percent_of_strongest": "<1", "kinetic_energy_and_motion": "Ga 92%"}, {"frequency_cm-1": 168, "symmetry": "A2", "area_percent_of_strongest": 1, "kinetic_energy_and_motion": "Ga 90%"}, {"frequency_cm-1": 171, "symmetry": "B2", "area_percent_of_strongest": 4, "kinetic_energy_and_motion": "Ga 88%"}, {"frequency_cm-1": 171, "symmetry": "B1", "area_percent_of_strongest": 19, "kinetic_energy_and_motion": "Ga 92%"}, {"frequency_cm-1": 172, "symmetry": "A1", "area_percent_of_strongest": 2, "kinetic_energy_and_motion": "Ga 88%"}, {"frequency_cm-1": 180, "symmetry": "A2", "area_percent_of_strongest": "<1", "kinetic_energy_and_motion": "Ga 83%, O 17%"}, {"frequency_cm-1": 189, "symmetry": "A2", "area_percent_of_strongest": 6, "kinetic_energy_and_motion": "Ga 81%, O 19%"}, {"frequency_cm-1": 195, "symmetry": "B1", "area_percent_of_strongest": 5, "kinetic_energy_and_motion": "Ga 83%, O 17%"}, {"frequency_cm-1": 197, "symmetry": "A1", "area_percent_of_strongest": "<1", "kinetic_energy_and_motion": "O 51%, Ga 49%"}, {"frequency_cm-1": 209, "symmetry": "A2", "area_percent_of_strongest": 8, "kinetic_energy_and_motion": "Ga 53%, O 47%"}, {"frequency_cm-1": 210, "symmetry": "B2", "area_percent_of_strongest": 1, "kinetic_energy_and_motion": "Ga 78%, O 22%"}, {"frequency_cm-1": 218, "symmetry": "B1", "area_percent_of_strongest": 2, "kinetic_energy_and_motion": "Ga 81%, O 19%"}, {"frequency_cm-1": 227, "symmetry": "B1", "area_percent_of_strongest": "<1", "kinetic_energy_and_motion": "Ga 50%, O 50%"}, {"frequency_cm-1": 230, "symmetry": "A1", "area_percent_of_strongest": 4, "kinetic_energy_and_motion": "Ga 65%, O 35%"}, {"frequency_cm-1": 231, "symmetry": "A2", "area_percent_of_strongest": 4, "kinetic_energy_and_motion": "Ga 76%, O 24%"}, {"frequency_cm-1": 232, "symmetry": "B2", "area_percent_of_strongest": 5, "kinetic_energy_and_motion": "Ga 70%, O 30%"}, {"frequency_cm-1": 233, "symmetry": "B1", "area_percent_of_strongest": 7, "kinetic_energy_and_motion": "Ga 68%, O 32%"}, {"frequency_cm-1": 244, "symmetry": "B2", "area_percent_of_strongest": 12, "kinetic_energy_and_motion": "O 83%, Ga 17%"}, {"frequency_cm-1": 246, "symmetry": "A1", "area_percent_of_strongest": 83, "kinetic_energy_and_motion": "O 80%, Ga 20%"}, {"frequency_cm-1": 248, "symmetry": "B2", "area_percent_of_strongest": 14, "kinetic_energy_and_motion": "Ga 74%, O 26%"}, {"frequency_cm-1": 249, "symmetry": "B1", "area_percent_of_strongest": 10, "kinetic_energy_and_motion": "Ga 66%, O 34%"}, {"frequency_cm-1": 256, "symmetry": "A2", "area_percent_of_strongest": 2, "kinetic_energy_and_motion": "O 79%, Ga 21%"}, {"frequency_cm-1": 258, "symmetry": "B1", "area_percent_of_strongest": 7, "kinetic_energy_and_motion": "Ga 75%, O 25%"}, {"frequency_cm-1": 265, "symmetry": "A1", "area_percent_of_strongest": 23, "kinetic_energy_and_motion": "Ga 63%, O 37%"}, {"frequency_cm-1": 267, "symmetry": "A2", "area_percent_of_strongest": 1, "kinetic_energy_and_motion": "Ga 73%, O 27%"}, {"frequency_cm-1": 268, "symmetry": "B1", "area_percent_of_strongest": 5, "kinetic_energy_and_motion": "Ga 88%"}, {"frequency_cm-1": 270, "symmetry": "A2", "area_percent_of_strongest": "<1", "kinetic_energy_and_motion": "Ga 91%"}, {"frequency_cm-1": 280, "symmetry": "B2", "area_percent_of_strongest": 25, "kinetic_energy_and_motion": "Ga 88%"}, {"frequency_cm-1": 283, "symmetry": "B2", "area_percent_of_strongest": 7, "kinetic_energy_and_motion": "Ga 56%, O 44%"}, {"frequency_cm-1": 286, "symmetry": "A1", "area_percent_of_strongest": 2, "kinetic_energy_and_motion": "Ga 75%, O 25%"}, {"frequency_cm-1": 294, "symmetry": "B1", "area_percent_of_strongest": 7, "kinetic_energy_and_motion": "Ga 81%, O 19%"}, {"frequency_cm-1": 298, "symmetry": "B1", "area_percent_of_strongest": 6, "kinetic_energy_and_motion": "O 66%, Ga 34%"}, {"frequency_cm-1": 303, "symmetry": "A1", "area_percent_of_strongest": 34, "kinetic_energy_and_motion": "Ga 77%, O 23%"}, {"frequency_cm-1": 303, "symmetry": "A2", "area_percent_of_strongest": 2, "kinetic_energy_and_motion": "Ga 72%, O 28%"}, {"frequency_cm-1": 305, "symmetry": "B2", "area_percent_of_strongest": 9, "kinetic_energy_and_motion": "O 66%, Ga 34%"}, {"frequency_cm-1": 316, "symmetry": "A2", "area_percent_of_strongest": 3, "kinetic_energy_and_motion": "O 73%, Ga 27%"}, {"frequency_cm-1": 319, "symmetry": "A1", "area_percent_of_strongest": 9, "kinetic_energy_and_motion": "Ga 65%, O 35%"}, {"frequency_cm-1": 320, "symmetry": "B2", "area_percent_of_strongest": 8, "kinetic_energy_and_motion": "Ga 73%, O 27%"}, {"frequency_cm-1": 326, "symmetry": "B1", "area_percent_of_strongest": 1, "kinetic_energy_and_motion": "O 83%, Ga 17%"}, {"frequency_cm-1": 331, "symmetry": "A2", "area_percent_of_strongest": "<1", "kinetic_energy_and_motion": "O 63%, Ga 37%"}, {"frequency_cm-1": 338, "symmetry": "A1", "area_percent_of_strongest": 33, "kinetic_energy_and_motion": "Ga 71%, O 29%"}, {"frequency_cm-1": 341, "symmetry": "B2", "area_percent_of_strongest": 13, "kinetic_energy_and_motion": "O 54%, Ga 46%"}, {"frequency_cm-1": 350, "symmetry": "B2", "area_percent_of_strongest": 5, "kinetic_energy_and_motion": "Ga 63%, O 37%"}, {"frequency_cm-1": 351, "symmetry": "B1", "area_percent_of_strongest": 10, "kinetic_energy_and_motion": "O 75%, Ga 25%"}, {"frequency_cm-1": 356, "symmetry": "A1", "area_percent_of_strongest": 13, "kinetic_energy_and_motion": "O 83%, Ga 17%"}, {"frequency_cm-1": 369, "symmetry": "A2", "area_percent_of_strongest": "<1", "kinetic_energy_and_motion": "Ga 77%, O 23%"}, {"frequency_cm-1": 377, "symmetry": "B1", "area_percent_of_strongest": 4, "kinetic_energy_and_motion": "O 91%"}, {"frequency_cm-1": 378, "symmetry": "A1", "area_percent_of_strongest": 12, "kinetic_energy_and_motion": "O 76%, Ga 24%; stretches Ga–O"}, {"frequency_cm-1": 387, "symmetry": "A1", "area_percent_of_strongest": 23, "kinetic_energy_and_motion": "O 91%; stretches Ga–O"}, {"frequency_cm-1": 388, "symmetry": "B1", "area_percent_of_strongest": 15, "kinetic_energy_and_motion": "O 90%"}, {"frequency_cm-1": 398, "symmetry": "A2", "area_percent_of_strongest": 15, "kinetic_energy_and_motion": "O 90%; stretches Ga–O"}, {"frequency_cm-1": 399, "symmetry": "B2", "area_percent_of_strongest": 5, "kinetic_energy_and_motion": "O 96%; stretches Ga–O"}, {"frequency_cm-1": 402, "symmetry": "B1", "area_percent_of_strongest": 6, "kinetic_energy_and_motion": "O 87%; stretches Ga–O"}, {"frequency_cm-1": 413, "symmetry": "A1", "area_percent_of_strongest": 100, "kinetic_energy_and_motion": "O 93%; stretches Ga–O"}, {"frequency_cm-1": 423, "symmetry": "B2", "area_percent_of_strongest": 2, "kinetic_energy_and_motion": "O 89%; stretches Ga–O"}, {"frequency_cm-1": 426, "symmetry": "B2", "area_percent_of_strongest": 6, "kinetic_energy_and_motion": "O 84%, Ga 16%; stretches Ga–O"}, {"frequency_cm-1": 427, "symmetry": "A2", "area_percent_of_strongest": 6, "kinetic_energy_and_motion": "O 86%; stretches Ga–O"}, {"frequency_cm-1": 445, "symmetry": "A2", "area_percent_of_strongest": "<1", "kinetic_energy_and_motion": "O 91%; stretches Ga–O"}, {"frequency_cm-1": 456, "symmetry": "B1", "area_percent_of_strongest": 12, "kinetic_energy_and_motion": "O 92%; stretches Ga–O"}, {"frequency_cm-1": 462, "symmetry": "A1", "area_percent_of_strongest": 34, "kinetic_energy_and_motion": "O 90%; stretches Ga–O"}, {"frequency_cm-1": 471, "symmetry": "A2", "area_percent_of_strongest": "<1", "kinetic_energy_and_motion": "O 91%"}, {"frequency_cm-1": 475, "symmetry": "B2", "area_percent_of_strongest": 10, "kinetic_energy_and_motion": "O 93%; stretches Ga–O"}, {"frequency_cm-1": 475, "symmetry": "A1", "area_percent_of_strongest": 19, "kinetic_energy_and_motion": "O 93%"}, {"frequency_cm-1": 492, "symmetry": "A2", "area_percent_of_strongest": "<1", "kinetic_energy_and_motion": "O 96%; stretches Ga–O"}, {"frequency_cm-1": 497, "symmetry": "B2", "area_percent_of_strongest": 6, "kinetic_energy_and_motion": "O 95%; stretches Ga–O"}, {"frequency_cm-1": 502, "symmetry": "A1", "area_percent_of_strongest": 9, "kinetic_energy_and_motion": "O 92%; stretches Ga–O"}, {"frequency_cm-1": 502, "symmetry": "B1", "area_percent_of_strongest": 3, "kinetic_energy_and_motion": "O 90%; stretches Ga–O"}, {"frequency_cm-1": 541, "symmetry": "B1", "area_percent_of_strongest": 1, "kinetic_energy_and_motion": "O 90%; stretches Ga–O"}, {"frequency_cm-1": 541, "symmetry": "A1", "area_percent_of_strongest": 7, "kinetic_energy_and_motion": "O 90%; stretches Ga–O"}, {"frequency_cm-1": 542, "symmetry": "B2", "area_percent_of_strongest": 4, "kinetic_energy_and_motion": "O 93%; stretches Ga–O"}, {"frequency_cm-1": 552, "symmetry": "A2", "area_percent_of_strongest": 1, "kinetic_energy_and_motion": "O 93%; stretches Ga–O"}, {"frequency_cm-1": 558, "symmetry": "B1", "area_percent_of_strongest": 4, "kinetic_energy_and_motion": "O 93%; stretches Ga–O"}, {"frequency_cm-1": 580, "symmetry": "B2", "area_percent_of_strongest": 15, "kinetic_energy_and_motion": "O 93%; stretches Ga–O"}, {"frequency_cm-1": 586, "symmetry": "A2", "area_percent_of_strongest": 3, "kinetic_energy_and_motion": "O 93%; stretches Ga–O"}, {"frequency_cm-1": 598, "symmetry": "A1", "area_percent_of_strongest": 23, "kinetic_energy_and_motion": "O 93%; stretches Ga–O"}, {"frequency_cm-1": 614, "symmetry": "A2", "area_percent_of_strongest": 7, "kinetic_energy_and_motion": "O 91%; stretches Ga–O"}, {"frequency_cm-1": 617, "symmetry": "B1", "area_percent_of_strongest": "<1", "kinetic_energy_and_motion": "O 92%; stretches Ga–O"}, {"frequency_cm-1": 620, "symmetry": "B2", "area_percent_of_strongest": "<1", "kinetic_energy_and_motion": "O 93%; stretches Ga–O"}, {"frequency_cm-1": 621, "symmetry": "A1", "area_percent_of_strongest": 15, "kinetic_energy_and_motion": "O 92%; stretches Ga–O"}, {"frequency_cm-1": 622, "symmetry": "A2", "area_percent_of_strongest": "<1", "kinetic_energy_and_motion": "O 93%; stretches Ga–O"}, {"frequency_cm-1": 639, "symmetry": "B2", "area_percent_of_strongest": 5, "kinetic_energy_and_motion": "O 96%; stretches Ga–O"}, {"frequency_cm-1": 645, "symmetry": "A1", "area_percent_of_strongest": 12, "kinetic_energy_and_motion": "O 91%; stretches Ga–O"}, {"frequency_cm-1": 653, "symmetry": "A2", "area_percent_of_strongest": 1, "kinetic_energy_and_motion": "O 93%; stretches Ga–O"}, {"frequency_cm-1": 657, "symmetry": "B1", "area_percent_of_strongest": 2, "kinetic_energy_and_motion": "O 91%; stretches Ga–O"}, {"frequency_cm-1": 658, "symmetry": "B2", "area_percent_of_strongest": 3, "kinetic_energy_and_motion": "O 94%; stretches Ga–O"}, {"frequency_cm-1": 663, "symmetry": "B1", "area_percent_of_strongest": 8, "kinetic_energy_and_motion": "O 89%; stretches Ga–O"}, {"frequency_cm-1": 673, "symmetry": "A1", "area_percent_of_strongest": 43, "kinetic_energy_and_motion": "O 95%; stretches Ga–O"}, {"frequency_cm-1": 680, "symmetry": "A1", "area_percent_of_strongest": 56, "kinetic_energy_and_motion": "O 92%; stretches Ga–O"}, {"frequency_cm-1": 683, "symmetry": "B1", "area_percent_of_strongest": 3, "kinetic_energy_and_motion": "O 93%; stretches Ga–O"}, {"frequency_cm-1": 689, "symmetry": "B2", "area_percent_of_strongest": 6, "kinetic_energy_and_motion": "O 96%; stretches Ga–O"}, {"frequency_cm-1": 691, "symmetry": "A2", "area_percent_of_strongest": "<1", "kinetic_energy_and_motion": "O 96%; stretches Ga–O"}, {"frequency_cm-1": 697, "symmetry": "B1", "area_percent_of_strongest": "<1", "kinetic_energy_and_motion": "O 92%; stretches Ga–O"}, {"frequency_cm-1": 700, "symmetry": "B2", "area_percent_of_strongest": 2, "kinetic_energy_and_motion": "O 95%; stretches Ga–O"}, {"frequency_cm-1": 713, "symmetry": "A2", "area_percent_of_strongest": 15, "kinetic_energy_and_motion": "O 94%; stretches Ga–O"}, {"frequency_cm-1": 713, "symmetry": "B1", "area_percent_of_strongest": 9, "kinetic_energy_and_motion": "O 94%; stretches Ga–O"}, {"frequency_cm-1": 714, "symmetry": "A1", "area_percent_of_strongest": 15, "kinetic_energy_and_motion": "O 96%; stretches Ga–O"}, {"frequency_cm-1": 717, "symmetry": "B2", "area_percent_of_strongest": 10, "kinetic_energy_and_motion": "O 93%; stretches Ga–O"}, {"frequency_cm-1": 721, "symmetry": "A2", "area_percent_of_strongest": "<1", "kinetic_energy_and_motion": "O 92%; stretches Ga–O"}, {"frequency_cm-1": 741, "symmetry": "B2", "area_percent_of_strongest": 13, "kinetic_energy_and_motion": "O 95%; stretches Ga–O"}, {"frequency_cm-1": 742, "symmetry": "A2", "area_percent_of_strongest": 2, "kinetic_energy_and_motion": "O 96%; stretches Ga–O"}, {"frequency_cm-1": 744, "symmetry": "A1", "area_percent_of_strongest": 63, "kinetic_energy_and_motion": "O 96%; stretches Ga–O"}, {"frequency_cm-1": 776, "symmetry": "B1", "area_percent_of_strongest": 21, "kinetic_energy_and_motion": "O 89%; stretches Ga–O"}], "optical_modes_by_where_symmetry_allows_them": {"Raman": "30A2", "Raman and infrared": "29A1 + 29B1 + 29B2"}, "mean_electronic_permittivity": 3.88}, "measured": ["Measured on Ga2O3 (β, C2/m): electronic permittivity 3.57.", "Measured on Ga2O3 (β, C2/m): electronic permittivity 3.6."], "ground_state": {"method": "r²SCAN", "program": "dft", "energy_above_hull_meV_per_atom": 16, "magnetic_order": "none"}, "notes_on_the_results": {"notes": ["The line at 246 cm⁻¹ is 83% as strong as the strongest, so a small error could make them change places.", "In the vibration at 413 cm⁻¹, with the largest move of an atom taken as 0.1 Å, the first-order changes of length include −0.08 to +0.09 Å for Ga–O (1.82 to 2.07 Å long, and changing most at 1.96).", "For the three strongest lines, the sites with at least 15% of the kinetic energy are: O6 (41%) and O3 (32%) in the A1 line at 413 cm⁻¹; O4 (40%) and O5 (29%) in the A1 line at 246 cm⁻¹; O6 (48%) and O2 (34%) in the A1 line at 744 cm⁻¹. An element's sites are numbered in the structure's order.", "The remaining notes are on the crystal's structure and ground state.", "The crystal lies 16 meV per atom above another structure of this formula, a measured one (COD 2004987) in space group C2/m."]}, "run_times": {"this_property": ["r²SCAN DFPT Γ-point phonons, permittivity and Born charges with their ground state (40 atoms, 24 k-points, further k-points of its own for the field's response): 4.7 min on 16 vCPUs (AMD EPYC).", "r²SCAN DFPT Raman tensors and χ⁽²⁾ with their ground state (40 atoms, 12 k-points, 112-point k-mesh for the density and further k-points of its own for the field's response): 9.4 min on 16 vCPUs (AMD EPYC).", "Together these used 3.8 vCPU-hours."]}}